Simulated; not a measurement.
{"formula": "NaH2PO4", "space_group": "P2_1/c", "property": "Bader charges", "method": {"name": "r²SCAN, with Bader's analysis of the density", "program": "our DFT code", "known_error": "In our tests on over 100 crystals, our DFT code's and VASP's mean charges of an element differed by 0.01 e in the median, and by about 0.3 e at most, in perchlorates, where our DFT code's match a calculation with all the electrons."}, "notes": ["Sites are numbered by element in the order of the structure's list, and are given only where an element's atoms differ by 0.05 e or more.", "A Bader charge is not an oxidation state: in a salt it's usually smaller, and in an alloy it also counts how the atoms share the space.", "Our own script averages the atoms' charges, and gives any maximum of the density on a bond between two like atoms of a non-metal or metalloid to those atoms.", "The remaining notes are on the crystal's structure and ground state.", "The gap in r²SCAN is typically 20 to 30% too narrow, by our tests."], "caution": "The crystal's structure or ground state is in some doubt; see the notes after the results.", "values": {"mean_charges_e": {"Na": 0.91, "H": 0.66, "P": 3.87, "O": -1.53}, "charges_of_unlike_sites_e": {"O1": -1.5, "O2": -1.5, "O3": -1.56, "O4": -1.59, "O5": -1.55, "O6": -1.54, "O7": -1.47, "O8": -1.49}, "mean_basin_volumes_Å3": {"Na": 8.8, "H": 1.3, "P": 2.9, "O": 17.2}}, "structure": {"cell": {"a": 6.811, "b": 13.407, "c": 7.286, "beta": 92.84}, "sites": [["Na", "4e", 0.1408, 0.0983, 0.5029], ["Na", "4e", 0.3534, 0.6023, 0.2659], ["H", "4e", 0.0025, 0.5316, 0.3435], ["H", "4e", 0.0525, 0.7264, 0.6504], ["H", "4e", 0.4478, 0.2335, 0.5227], ["H", "4e", 0.4864, 0.5939, 0.6172], ["P", "4e", 0.1759, 0.1298, 0.9859], ["P", "4e", 0.329, 0.6314, 0.8557], ["O", "4e", 0.0741, 0.0971, 0.1651], ["O", "4e", 0.0792, 0.2313, 0.9224], ["O", "4e", 0.1478, 0.0515, 0.8373], ["O", "4e", 0.1987, 0.5723, 0.9754], ["O", "4e", 0.2488, 0.725, 0.7653], ["O", "4e", 0.3906, 0.1542, 0.0325], ["O", "4e", 0.406, 0.5568, 0.7057], ["O", "4e", 0.4776, 0.1596, 0.5213]], "relaxed_in": "r²SCAN", "starting_structure": "a measured one from the Crystallography Open Database"}, "ground_state": {"method": "r²SCAN", "program": "our DFT code", "energy_above_hull_meV_per_atom": 0, "magnetic_order": "none"}, "notes_on_the_results": {"notes": ["The remaining notes are on the crystal's structure and ground state.", "Learned potentials relaxed some other structures of this formula and put them higher, and DFT didn't calculate them, so one may still be lower."]}, "run_times": {"this_property": ["Our DFT code, r²SCAN single point with Bader charges (64 atoms, 60 k-points): 43 s on 16 vCPUs (AMD EPYC)."]}}